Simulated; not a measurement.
{"formula": "Sr2Ni4InSn3", "space_group": "P-4m2", "property": "Mössbauer parameters", "of": {"nucleus": "119Sn"}, "method": {"name": "r²SCAN", "program": "dft", "known_error": "In our tests its isomer shifts missed 27 measured ones by 0.12 mm/s on average, and its splittings were typically a quarter off, and too large for tin(II)."}, "notes": ["The parameters are for atoms at rest. Velocities are for the γ ray of 23.87 keV. The splitting has the sign of eQVzz, for the excited level's tabulated quadrupole moment Q of −132 mb (Stone, IAEA, INDC(NDS)-0833, 2021). A site's number counts its element's sites in the structure's order.", "The isomer shift is against CaSnO₃ or SnO₂, from the density at the nucleus by a straight line that is fitted to the measured shifts of 27 sites. How well it ranks similar crystals hasn't been tested.", "Spin–orbit coupling is left out, which can move the gradients at and beside In and Sn. In our tests it moved some heavy elements' by next to nothing, and Bi's in Bi₂Se₃ by over half."], "structure": {"cell": {"a": 4.499, "c": 10.256}, "sites": [["Sr", "2g", 0, 0.5, 0.2411], ["Ni", "1a", 0, 0, 0], ["Ni", "1b", 0.5, 0.5, 0], ["Ni", "2g", 0, 0.5, 0.6303], ["In", "1c", 0.5, 0.5, 0.5], ["Sn", "1d", 0, 0, 0.5], ["Sn", "2g", 0, 0.5, 0.8812]], "relaxed_in": "r²SCAN", "starting_structure": "a calculated one from the Alexandria database"}, "values": {"sites": {"Sn1": {"isomer_shift_mm_per_s": 1.78, "quadrupole_splitting_mm_per_s": 0.72, "Vzz_1e21_V_per_m2": -8.74, "asymmetry": 0, "Vzz_axis": "along c"}, "Sn2": {"isomer_shift_mm_per_s": 1.79, "quadrupole_splitting_mm_per_s": -0.05, "Vzz_1e21_V_per_m2": 0.53, "asymmetry": 0.5, "Vzz_axis": "along c (towards a neighbouring Ni)"}}, "mean_isomer_shift_mm_per_s": 1.78}, "ground_state": {"method": "r²SCAN", "program": "dft", "energy_above_hull_meV_per_atom": 36, "magnetic_order": "none"}, "notes_on_the_results": {"notes": ["At Sn2, a coarser mesh of k-points changes the quadrupole splitting by 0.01 mm/s.", "By Löwdin's projections, Sn1's valence shell holds 1.33 s and 2.89 p electrons, of which the p orbital along the axis of Vzz holds 1.07 electrons, and the two across it 0.91 each on average; Sn2's valence shell holds 1.39 s and 3.05 p electrons, of which the p orbital along the axis of Vzz holds 1.00 electrons, and the two across it 1.02 each on average. These counts move charge from anions to cations, so they compare only between sites with like neighbours, and to about 0.03 electron. In our tests an imbalance of under 0.2 electron followed the gradient poorly. In a few test crystals an s electron was worth about +3.6 mm/s of shift, and a p electron −0.4."]}, "run_times": {"this_property": ["r²SCAN single point with electric field gradients, 2 runs (10 atoms): 25 s (968 k-points) and 45 s (1,960 k-points) on 16 vCPUs (AMD EPYC).", "r²SCAN single point (10 atoms, 432 k-points): 54 s on 4 vCPUs (AMD EPYC).", "Together these used 22 vCPU-minutes."]}}